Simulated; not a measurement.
{"formula": "PdAg", "space_group": "I4_1/amd", "property": "relaxed structure and formation energy", "method": {"name": "r²SCAN", "program": "dft", "known_error": "On alloys and other crystals with few anions or none in our tests, it missed measured formation enthalpies by 0.05 eV per atom and volumes by 1.5% on average. Its competing phases and elements may have used any of our builds. Put on one zero, their energies agreed within 0.13 meV per atom in nine of ten, but about one magnetic run in fifty ended in another state."}, "notes": ["A learned potential took the relaxation's first steps, and DFT finished it. No distortion of lower symmetry was looked for, except any that an order of spins or orbitals brings, so the crystal may be unstable against one.", "The hull is built from a list of measured and predicted phases of these elements, in the same method. Most of those were relaxed by a learned potential and then loosely by DFT, which in a few left the potential's cell as it was.", "In our tests the cohesive energies of 22 transition metals missed by 0.4 eV per atom on average, and a compound carries its elements' errors in proportion.", "The states at the Fermi level are averaged over about 0.1 eV.", "The formation energy is relative to fcc Pd (ferromagnetic in r²SCAN, unlike the real metal; the moments lower that metal by about 10 meV per Pd atom) and fcc Ag."], "caution": "Some of these results are doubtful; see the notes after them.", "values": {"formation_energy_eV_per_atom": -0.074, "energy_above_hull_meV_per_atom": 0, "cohesive_energy_eV_per_atom": 3.56, "band_gap_eV": 0.0, "states_at_fermi_level_per_eV_per_atom": 0.27, "unenhanced_sommerfeld_coefficient_mJ_per_K2_per_mol_of_atoms": 0.63, "density_g_per_cm3": 11.12, "volume_Å3_per_atom": 16.0, "magnetic_order": "none", "dimensions_of_bonding": 3, "is_polar": false, "nearest_neighbours_Å": {"Ag–Ag": 2.83, "Pd–Pd": 2.83}, "neighbours": {"Pd": "4 Pd at 2.83 Å and 8 Ag at 2.83 Å [cuboctahedron]", "Ag": "4 Ag at 2.83 Å and 8 Pd at 2.83 Å [cuboctahedron]"}, "lowest_mixture_of_other_formulas": [{"formula": "Pd4Ag5", "space_group": "C2/m", "share_of_atoms": 0.9, "formation_energy_eV_per_atom": -0.076, "structure_is_from": "Alexandria"}, {"formula": "Pd", "share_of_atoms": 0.1}], "energy_above_that_mixture_meV_per_atom": -5}, "structure": {"origin_choice": 2, "cell": {"a": 4.005, "c": 7.981}, "sites": [["Pd", "4a", 0, 0.75, 0.125], ["Ag", "4b", 0, 0.25, 0.375]], "relaxed_in": "r²SCAN", "before_relaxation": {"source": "a calculated one from the Alexandria database", "space_group": "I4_1/amd", "origin_choice": 2, "cell": {"a": 4.068, "c": 8.003}, "sites": [["Pd", "4a", 0, 0.75, 0.125], ["Ag", "4b", 0, 0.25, 0.375]]}}, "notes_on_the_results": {"notes": ["Another structure of this formula, one from the Materials Project in space group R-3m, lies 3 meV per atom below the crystal, which counts as a tie, and has nearly the same volume.", "No lower state came from starting with parallel spins.", "Its electrons could fill whole bands, but these overlap the next by at least 1.59 eV."]}, "run_times": {"relaxation_and_ground_state": ["The learned potential PET-MAD, first guess at the structure, which DFT may not use (4 atoms): 16 s on 4 vCPUs (AMD EPYC).", "r²SCAN single point, 4 runs (4 atoms): from 5 s (576 k-points, light settings) to 10 s (576 k-points, spin-polarised, light settings) on 4 vCPUs (Intel Xeon), summing to 31 s.", "r²SCAN relaxation (4 atoms, 600 k-points, 6 steps): 10 s on 4 vCPUs (Intel Xeon).", "r²SCAN relaxation (4 atoms, 3,456 k-points, 6 steps): 14 s on 16 vCPUs (Intel Xeon).", "r²SCAN single point with band energies (4 atoms, 800 k-points, bands at 301 k-points): 13 s on 4 vCPUs (Intel Xeon).", "Together these used 8.4 vCPU-minutes."]}}